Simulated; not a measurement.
{"step": "SiH3N(C(CH3)(NCH3))(CH3)* → SiH2N(C(CH3)(NCH3))(CH3)* + H*", "face": "Ni(111)", "about": "Part of a network of reactions for the thermal atomic layer deposition of Ni on itself. The slab was cut from the crystal at rev-vdW-DF2's lattice (a = 3.497 Å), and is 6.1 Å thick, with its lowest 50% of atoms held. It's a magnet in rev-vdW-DF2, with up to 0.7 μB on an atom, and the learned potentials that proposed its structures take no spin. In rev-vdW-DF2's tests of this slab with Cl, CO and an adatom, a finer k-mesh than the energies' moved an energy of adsorption by up to 0.01 eV (0.8%), a wider cell (where the site was the same) by 0.007 eV (0.4%), and more held layers by 0.01 eV (0.6%), where the percentages are of those energies' mean size. r²SCAN+rVV10 makes the clean slab a stronger magnet than rev-vdW-DF2 does (0.81 μB an atom against 0.65), and can stand apart on it: counted from CH₄ and H₂, it puts a C atom 0.48 eV higher, against at most 0.13 on the pure metals without spin.", "method": "Plane-wave PAW DFT in our DFT code. rev-vdW-DF2 made the structures and vibrations, from starts that learned potentials proposed, and r²SCAN+rVV10, optB88-vdW and RPBE are single points on those structures. optB88-vdW is close kin to rev-vdW-DF2, so their agreement shows little, and RPBE has no dispersion, so it binds large fragments too weakly. A star marks what is adsorbed. Each fragment is alone in its cell on a clean face, where a film that grows is crowded and rough. Energies are electronic, with no zero-point energy unless they say so. The slab is Ni64, with its lowest 32 atoms held, in a cell of 0.85 nm² by 27.5 Å, with a dipole correction. Its k-mesh is 2×2 shifted for structures and 3×3 shifted for energies, which are extrapolated from a Gaussian smearing of 0.2 eV. Each energy had a search for lower electronic states. rev-vdW-DF2's also tested for a magnet, and the other methods have spin only where it found one. Wavenumbers are with the slab held still, so by the reduced mass the stretch of a bond to one of its atoms is too low, by up to about half where that atom is much the lighter. Reactants and products are each at their lowest found, and apart, from runs that aren't among those timed here. For a metal complex that any cycle doses, a whole silane, H2, O2, O3 and N2O, that is only among the forms in which it lands from the gas. Free molecules and solids were relaxed in rev-vdW-DF2 too, in cells and meshes of their own, and each method has one cutoff for them and the slab. Atoms count as bonded within 1.22 times the sum of their covalent radii plus 0.1 Å, and hollows of different stacking aren't told apart.", "search": "The learned potential PET-MAD began 18 scans and 40 guesses with the bonds half made, and refined the lowest. Another learned potential climbed from 32 copies of the lowest tops. DFT tried 2 of the lowest paths, and a lower one may exist. Moves between sites and conformers are taken to be faster than the step. One calculator jumped between all these structures, which is the likely cause of any warning on its trajectory's energy.", "known_errors": ["Against 15 barriers of small molecules on Ru, Rh, Ir and NiAl, derived from measurements (three are those of functionals that match molecular beams, one of them RPBE), the mean absolute error was 0.41 eV (46% of the mean size) in rev-vdW-DF2, 0.50 (55%) in r²SCAN+rVV10, 0.35 (39%) in optB88-vdW and 0.16 (18%) in RPBE. On average rev-vdW-DF2 put the 7 from the gas 0.56 eV (77%) too low, the 5 splittings on the surface 0.29 eV (31%) too low and the 3 recombinations 0.28 eV (22%) too high. In rev-vdW-DF2, 29 differences between them of over 0.2 eV (0.87 on average) were 58% off, and 86% had the right sign. So rev-vdW-DF2 missed our pass mark (0.2 eV and 25%, with differences under 50% off and 85% right in sign). RPBE met it. Trends between faces are barely tested. No measured case had a halogen, a precursor or a large ligand, or was on Mo or a silicide.", "A random 162 steps were searched again on PET-MAD alone, about three times as hard and from another seed. In rev-vdW-DF2 its top was over 0.1 eV lower (about 14% of a typical barrier) in 24, and that much higher in 11. Only 10 of the lower ones were converged saddles that lead to the products, and those were at most 0.5 eV lower.", "As a test of the program alone, VASP made r²SCAN+rVV10 single points on the same structures for 1099 steps of smaller fragments without spin. Its barriers differed from our DFT code's by a mean 0.004 eV (0.6% of their mean size), and by at most 0.03."], "outcome": "On the lowest proposed path DFT found no saddle, and its start relaxed straight to the products. The top is no stationary point: DFT relaxed it with its reacting coordinates held where PET-MAD's path was highest, and with springs on any other bond within the adsorbate that was about to part. Its distances from the slab were held too, as a first relaxation slid away from that point or was otherwise unsound.", "in_rev-vdW-DF2": {"apart": {"SiH2N(C(CH3)(NCH3))(CH3)*": "N to 1 Ni (×2); Si to 3 Ni; H to 1 Ni", "H*": "H to 3 Ni"}, "along_the_path": {"top": {"eV_against_the_top_on_the_structures_mesh": 0.0, "parting_Si16–H18_Å": 1.48, "bonded": "no bond to the slab"}, "after": {"eV_against_the_top_on_the_structures_mesh": -2.68, "parting_Si16–H18_Å": 2.81, "bonded": "N to 1 Ni (×2); Si to 3 Ni; H to 3 Ni; H to 1 Ni"}}, "at_the_top": {"bonds_to_the_slab_Å": "none, and the nearest contact is 2.31 Å", "own_bonds_Å": {"C1–N5": 1.44, "N5–C6": 1.29, "C6–C7": 1.5, "C6–N11": 1.39, "N11–C12": 1.44, "N11–Si16": 1.79, "Si16–H17": 1.49, "Si16–H18": 1.48, "Si16–H19": 1.5}, "bader_charge_e": 0.03, "bader_charges_e": {"C1": 0.38, "N5": -1.17, "C6": 1.04, "C7": -0.01, "N11": -1.42, "C12": 0.35, "Si16": 2.75}, "work_function_eV": {"clean": 5.33, "with_it": 5.36}, "moment_of_the_cell_μB": {"clean": 41.45, "with_it": 41.37}, "largest_move_of_a_slab_atom_Å": 0.02, "wavenumbers_cm-1": "16 34 37 48 59 63 72 106 115 146 165 200 238 315 331 339 422 529 533 635 660 683 820 885 935 947 952 1014 1047 1087 1098 1106 1131 1229 1305 1327 1379 1388 1395 1406 1411 1413 1429 1451 1637 2103 2178 2227 2718 2809 2838 2903 2929 2960 2969 3016 3045", "structure_Å": "C1 0.00 0.00 5.89; H2 0.80 -0.51 6.45; H3 -0.29 -0.65 5.05; H4 -0.86 0.08 6.57; N5 0.44 1.32 5.51; C6 0.43 1.80 4.32; C7 0.01 1.14 3.05; H8 -0.27 0.09 3.19; H9 -0.85 1.66 2.60; H10 0.84 1.17 2.31; N11 0.88 3.11 4.28; C12 1.00 3.86 3.05; H13 1.28 4.90 3.27; H14 1.79 3.45 2.37; H15 0.05 3.88 2.47; Si16 1.31 3.66 5.92; H17 0.15 3.74 6.86; H18 2.46 2.94 6.51; H19 1.75 5.06 5.63"}}, "notes": ["SiH3N(C(CH3)(NCH3))(CH3)* has no energy, as it relaxed to [CH3][N]1[SiH]2[N]([CH3])[C]12[CH3]* + 2 H*."], "doubts": ["Some of these results are doubtful; see the notes after them."], "notes_on_the_results": {"doubts": ["On PET-MAD the molecule broke as it landed in 111 of 112 tries, so it probably also has a faster way to split than this one."]}, "run_times": ["a search for a fragment's poses with the learned potential PET-MAD (83 atoms): 1,265 s on 16 vCPUs (Intel Xeon).", "a search for a step's saddles with the learned potential PET-MAD (83 atoms): 1,396 s on 16 vCPUs (AMD EPYC).", "rev-vdW-DF2 search for a saddle and its ends in our DFT code, with the learned potential PET-MAD choosing the steps (83 atoms): 2,377 s on 16 vCPUs (AMD EPYC).", "rev-vdW-DF2 relaxation of a slab in our DFT code (64 atoms): 78 s on 16 vCPUs (AMD EPYC).", "rev-vdW-DF2 single point on a slab in our DFT code, with a search for lower electronic states, 3 runs (64 to 83 atoms): 181 to 412 s each on 16 vCPUs (AMD EPYC, Intel Xeon).", "r²SCAN+rVV10 single point on a slab in our DFT code, with a search for lower electronic states, 2 runs (64 to 83 atoms): 792 to 967 s each on 16 vCPUs (AMD EPYC, Intel Xeon).", "optB88-vdW single point on a slab in our DFT code, with a search for lower electronic states, 2 runs (64 to 83 atoms): 243 to 272 s each on 16 vCPUs (AMD EPYC, Intel Xeon).", "RPBE single point on a slab in our DFT code, with a search for lower electronic states, 2 runs (64 to 83 atoms): 140 to 162 s each on 16 vCPUs (AMD EPYC).", "searches for saddles and their ends with a learned potential, and not DFT (83 atoms): 8 s on one shared H100.", "rev-vdW-DF2 relaxation of a held top in our DFT code, with the learned potential PET-MAD choosing the steps (83 atoms): 142 s on 16 vCPUs (Intel Xeon).", "rev-vdW-DF2 force constants of an adsorbate by finite differences in our DFT code, 4 runs (83 atoms): 461 to 1,737 s each on 16 vCPUs (AMD EPYC, Intel Xeon)."]}